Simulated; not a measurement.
{"formula": "In2Se", "space_group": "I4_1/amd", "property": "band gap", "method": {"name": "HSE06, without phonons or spin–orbit coupling, but for the values that name the coupling", "program": "dft", "known_error": "In our tests HSE06 closed several narrow gaps, of up to 0.3 eV, and an optical one of 0.75 eV. A zero can also be false where the real crystal has a lower symmetry."}, "notes": ["The calculation keeps the crystal's symmetry, so it could miss a gap that needs orbitals or charges to order, or atoms to pair."], "caution": "The crystal's structure or ground state is in some doubt; see the notes after the results.", "values": {"band_gap_eV": 0.0, "band_gap_with_spin_orbit_eV": 0.0}, "structure": {"origin_choice": 2, "cell": {"a": 5.745, "c": 8.971}, "sites": [["In", "8e", 0, 0.25, 0.1969], ["Se", "4a", 0, 0.75, 0.125]], "relaxed_in": "r²SCAN+rVV10", "starting_structure": "a calculated one from the Alexandria database"}, "ground_state": {"method": "r²SCAN+rVV10", "program": "dft", "energy_above_hull_meV_per_atom": 59, "band_gap_eV": 0.0, "magnetic_order": "none"}, "notes_on_the_results": {"notes": ["When HSE06 is made self-consistent with spin–orbit coupling, there is still no gap.", "The remaining notes are on the crystal's structure and ground state.", "The crystal's relaxation moved far from the starting structure.", "The crystal's relaxation began in space group Pnma with 12 atoms in the primitive cell, and ended within 0.03 Å of the higher symmetry of space group I4_1/amd.", "Another structure of this formula, one from Alexandria in space group P-3m1, lies 10 meV per atom below the crystal."]}, "run_times": {"this_property": ["HSE06 single point with band energies (6 atoms, 5×5×5 k-mesh, bands at 10 k-points): 26 s on 16 vCPUs (Intel Xeon).", "r²SCAN+SOC single point with band energies (6 atoms, 200 k-points, with a search for the band edges over many further k-points): 15 s on 16 vCPUs (Intel Xeon).", "HSE06+SOC single point with band energies (6 atoms, 5×5×5 k-mesh, bands at 4 k-points): 2.8 min on 16 vCPUs (Intel Xeon).", "r²SCAN single point, 2 runs (6 atoms): 7 s (75 k-points) and 15 s (600 k-points) on 4 vCPUs (Intel Xeon).", "r²SCAN single point with band energies (6 atoms, 7×7×7 k-mesh, bands at 153 k-points): 20 s on 4 vCPUs (Intel Xeon).", "Together these used 59 vCPU-minutes."]}}